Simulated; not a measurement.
{"formula": "Sc4Ru3Pt", "space_group": "R-3m", "property": "Bader charges", "method": {"name": "r²SCAN, with Bader's analysis of the density", "program": "our DFT code", "known_error": "In our tests on over 100 crystals, our DFT code's and VASP's mean charges of an element differed by 0.01 e in the median, and by about 0.3 e at most, in perchlorates, where our DFT code's match a calculation with all the electrons."}, "notes": ["Sites are numbered by element in the order of the structure's list, and are given only where an element's atoms differ by 0.05 e or more.", "A Bader charge is not an oxidation state: in a salt it's usually smaller, and in an alloy it also counts how the atoms share the space.", "Our own script averages the atoms' charges, and gives any maximum of the density on a bond between two like atoms of a non-metal or metalloid to those atoms.", "Electrons between the atoms, as in an electride, count as an atom's unless the density has a maximum there.", "The values leave out spin–orbit coupling."], "structure": {"cell": {"a": 4.541, "c": 22.181}, "sites": [["Sc", "6c", 0, 0, 0.1228], ["Sc", "6c", 0, 0, 0.3728], ["Ru", "3a", 0, 0, 0], ["Ru", "6c", 0, 0, 0.249], ["Pt", "3b", 0, 0, 0.5]], "relaxed_in": "r²SCAN", "starting_structure": "a calculated one from the Alexandria database"}, "values": {"mean_charges_e": {"Sc": 1.53, "Ru": -1.43, "Pt": -1.85}, "charges_of_unlike_sites_e": {"Ru1": -1.53, "Ru2": -1.37}, "mean_basin_volumes_Å3": {"Sc": 9.9, "Ru": 22.4, "Pt": 25.0}}, "ground_state": {"method": "r²SCAN", "program": "our DFT code", "energy_above_hull_meV_per_atom": 0, "magnetic_order": "none"}, "run_times": {"this_property": ["Our DFT code, r²SCAN single point with Bader charges (8 atoms, 864 k-points): 24 s on 4 vCPUs (AMD EPYC)."]}}